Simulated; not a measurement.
{"formula": "InSb", "space_group": "F-43m", "property": "sound speeds, the Debye temperature, and rough estimates of the thermal conductivity", "method": {"name": "Christoffel's equation for sound, starting from the crystal as relaxed in PBE", "program": "dft", "run_in": "PBE", "by_quantity": ["Debye temperature, longitudinal speed of sound, transverse speed of sound: PBE, from the elastic constants"], "in_general": "The elastic constants, from strained cells in the ground state's own method, give the speeds and the Debye temperature. Cahill's model gives the conductivity of a glass, and Slack's formula a rough one for the crystal, with no scattering calculated and the anharmonicity guessed from Poisson's ratio. In our test on 51 measured crystals, with r²SCAN's elastic constants, Slack's was typically off by a factor of 2.6, either way. The ground state's own program gives the stresses. Our own scripts fit the elastic constants to them, and apply the published formulas."}, "values": {"longitudinal_sound_speed_of_a_polycrystal_in_km/s": 3.41, "shear_sound_speed_of_a_polycrystal_in_km/s": 1.91, "Debye_mean_of_the_sound_speeds_in_km/s": 2.1, "highest_sound_speed_in_any_direction_in_km/s": 3.63, "lowest_sound_speed_in_any_direction_in_km/s": 1.56, "acoustic_impedance_of_a_polycrystal_in_MRayl": 18.4, "Debye_temperature_from_the_elastic_constants_in_K": 189, "least_lattice_thermal_conductivity_at_300_K_by_Cahill's_model_in_W/(m_K)": 0.36, "lattice_thermal_conductivity_at_300_K_by_Slack's_formula_in_W/(m_K)": null}, "structure": {"cell": {"a": 6.635}, "sites": [["In", "4a", 0, 0, 0], ["Sb", "4c", 0.25, 0.25, 0.25]], "relaxed_in": "PBE", "starting_structure": "a measured one from the Crystallography Open Database"}, "notes_on_the_results": {"notes": ["Sound, from the elastic constants by the DFT code's PBE: in a polycrystal 3.41 km/s lengthwise and 1.91 in shear, from a bulk modulus of 36.6 GPa, a shear modulus of 19.5 GPa and a density of 5.38 g/cm³. Its acoustic impedance is 18.4 MRayl.", "The three waves' speeds in km/s are 3.17, 2.18 and 2.18 along a. Over all directions they range from 1.56 to 3.63.", "Debye temperature: 189 K, from a mean speed of 2.10 km/s, which is over the single crystal's directions and weights the slowest waves most.", "Cahill's model gives 0.36 W/(m K) at 300 K for the conductivity that its lattice would have as a glass, which is roughly the least that it could have.", "In PBE it is a metal, whose electrons carry and scatter heat, so Slack's estimate is left out."]}, "run_times": {"this_calculation": ["PBE relaxation in a fixed cell for the elastic constants, 2 runs (2 atoms, 18×18×18 k-mesh, 3 steps): 17 to 28 s each on 16 vCPUs (Intel Xeon)."]}}